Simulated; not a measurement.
{"formula": "Ba6Ge25", "space_group": "P4_132", "property": "relaxed structure and ground state", "method": {"name": "LDA", "program": "dft", "in_general": "The crystal is relaxed with density functional theory in a plane-wave PAW code, using LDA, the local density approximation, with spin. DFT starts from a learned potential's guess (PET-MAD or PET-OMat) where that lies near the starting structure, and from the starting structure too where the guess goes far. A few collinear magnetic orders are tried wherever a moment survives, and the relaxation keeps the starting symmetry unless such an order lowers it. All this is at 0 K, for perfectly ordered crystals, without zero-point energy, spin–orbit coupling, a Hubbard U or long-range dispersion forces.", "caveats": ["Its PAW files were made for PBE, and in tests two programs' LDA formation energies typically differed by 0.01 eV per atom, and by 0.02 in oxides."]}, "structure": {"cell": {"a": 14.341}, "sites": [["Ba", "4a", 0.375, 0.375, 0.375], ["Ba", "8c", 0.0585, 0.0585, 0.0585], ["Ba", "12d", 0.125, 0.1897, 0.4397], ["Ge", "8c", 0.2208, 0.2208, 0.2208], ["Ge", "8c", 0.8255, 0.8255, 0.8255], ["Ge", "12d", 0.125, 0.8299, 0.0799], ["Ge", "24e", -0.0009, 0.2971, 0.0424], ["Ge", "24e", 0.011, 0.376, 0.316], ["Ge", "24e", 0.0851, 0.5839, 0.65]], "relaxed_in": "LDA", "starting_structure": "a measured one from the Crystallography Open Database", "before_relaxation": {"space_group": "P4_132", "cell": {"a": 14.556}, "sites": [["Ba", "4a", 0.375, 0.375, 0.375], ["Ba", "8c", 0.0607, 0.0607, 0.0607], ["Ba", "12d", 0.125, 0.1887, 0.4387], ["Ge", "8c", 0.2182, 0.2182, 0.2182], ["Ge", "8c", 0.8249, 0.8249, 0.8249], ["Ge", "12d", 0.125, 0.8309, 0.0809], ["Ge", "24e", 0.0001, 0.2962, 0.0429], ["Ge", "24e", 0.0101, 0.3767, 0.3147], ["Ge", "24e", 0.0834, 0.5847, 0.6468]]}}, "values": {"volume_Å3_per_atom": 23.79, "density_g_per_cm3": 5.94, "formation_energy_eV_per_atom": -0.343, "band_gap_eV": 0.0, "magnetic_order": "none"}, "measured": ["The calculation began from the structure of COD 8103608 (Carrillo-Cabrera et al., Zeitschrift fuer Kristallographie - New Crystal Structures, 2000)."], "notes_on_the_results": {"notes": ["Relaxed Ba₆Ge₂₅: space group P4_132, 124 atoms in the primitive cell, 23.79 Å³ per atom, 5.94 g/cm³", "Neighbours: Ba1 has 8 Ge (6 at 3.33 and 2 at 3.83 Å) [3 more Ge at 4.16 Å]. Ba2 has 19 Ge at 3.33 to 3.65 Å [1 more Ge at 4.03 Å]. Ba3 has 14 Ge at 3.27 to 3.95 Å [4 more Ge at 4.12 to 4.23 Å]. Ge1 has 3 Ge at 2.53 Å and 4 Ba (3 at 3.46 and 1 at 3.83 Å) [1 more Ba at 4.03 Å]. Ge2 has 4 Ge (1 at 2.46 and 3 at 2.53 Å) and 1 Ba at 3.33 Å [3 more Ba at 3.95 Å]. Ge3 has 4 Ge (2 at 2.46 and 2 at 2.54 Å) and 2 Ba at 3.43 Å. Ge4 and Ge5 have 4 Ge at 2.45 to 2.56 Å and 4 Ba at 3.33 to 3.86 Å [more Ge from 3.80 Å]. Ge6 has 3 Ge (1 at 2.46, 1 at 2.52 and 1 at 2.53 Å) and 3 Ba (1 at 3.27, 1 at 3.33 and 1 at 3.65 Å) [2 more Ba at 4.23 to 4.31 Å].", "Formation energy: −0.343 eV per atom, from bcc Ba (space group Im-3m) and Ge (space group Fd-3m).", "Magnetism: no moments survive from a start with parallel spins.", "Band gap (LDA): none, so it is a metal. Its Fermi level lies about 0.4 eV above a gap of about 0.5 eV, with 16 electrons between them for every 124 atoms. The density of states at the Fermi level, averaged over about 0.1 eV, is 0.47 per eV per atom."]}, "run_times": {"this_calculation": ["The learned potential PET-MAD, first guess at the structure, which DFT may not use (124 atoms): 21 s on 4 vCPUs (AMD EPYC).", "LDA single point, 2 runs (124 atoms): 51 s (4 k-points, spin-polarised) and 82 s (32 k-points) on 16 vCPUs (AMD EPYC).", "LDA relaxation (124 atoms, 3×3×3 k-mesh, 5 steps): 6.3 min on 16 vCPUs (Intel Xeon).", "LDA single point with band energies (124 atoms, 3×3×3 k-mesh, bands at 26 k-points): 14 min on 16 vCPUs (Intel Xeon).", "Together these used 6.1 vCPU-hours."]}}